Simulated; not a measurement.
{"formula": "W3MoSe8", "space_group": "P-6m2", "property": "lattice thermal conductivity", "of": {"temperature_K": 600}, "method": {"name": "the phonons' Boltzmann equation with three-phonon, four-phonon and isotope scattering, and wave-like tunnelling between branches, on forces from r²SCAN+rVV10", "program": "The DFT code, phono3py 4.13 and FourPhonon 1.3, with our own scripts for the force constants", "known_error": "In our test of r²SCAN+rVV10 near 300 K on 14 crystals of layers or chains, and none of molecules, it was typically a factor of 1.4 from the measured value, and mostly too high."}, "notes": ["W and Mo are ordered here on sites with like surroundings, over which a real sample may mix them at random. The conductivity is the ordered model's. Scattering by disorder is left out, so the disordered alloy's may be several times lower, above all where it mixes unlike masses.", "The conductivity is a mean over directions, for the perfect lattice as it is at 0 K, whether or not that survives to this temperature.", "The force constants were fitted to the forces in 90 randomly displaced supercells, with Born charges found by perturbation theory with r²SCAN.", "Across weak bonds the value is the least sure: in three layered crystals, other random supercells moved it by 11 to 24%, and the ratio of the best direction to the worst by up to 37%.", "The strongest bonds set the cubic forces' share, which says little of a loosely held atom.", "The carriers' medians are weighted by the heat that each mode carries, and that of the free path needn't be the product of the other two. These medians follow whichever modes still carry the heat, so more scattering can raise them.", "The carriers' speed along a direction is only its part that way, and the figures that name no direction are of the mean.", "Branches are counted from the lowest at each wavevector.", "The phonons' mesh has 675 wavevectors, and a listed mode's share of the heat is that of all its equivalent wavevectors together. The modes nearest Γ also stand for the longer waves that the mesh misses, so their shares, and those of the lowest frequencies, depend on the mesh.", "The grains' walls are taken to scatter every phonon.", "Wavevectors q are in the reciprocal axes of the conventional cell.", "The values leave out spin–orbit coupling."], "caution": "Some of these results are doubtful; see the notes after them.", "values": {"conductivity_W_per_m_K": 18, "conductivity_by_axis_W_per_m_K": {"a": 27, "b": 27, "c": 0.64}, "isotopically_pure_conductivity_W_per_m_K": 19, "conductivity_in_100_nm_grains_W_per_m_K": 10, "lattice_thermal_diffusivity_mm2_per_s": 9.4, "isochoric_heat_capacity_MJ_per_m3_K": 1.96, "heat_carriers": {"median_free_path_nm": 69, "median_speed_km_per_s": 2.6, "median_lifetime_ps": 23, "percent_of_heat_capacity_that_carries_half_the_heat": 3.7}, "heat_carriers_along_the_best_direction": {"median_speed_km_per_s": 2.3, "median_lifetime_ps": 23, "percent_of_heat_capacity_that_carries_half_the_heat": 2.2}, "heat_carriers_along_the_worst_direction": {"median_speed_km_per_s": 1.3, "median_lifetime_ps": 98, "percent_of_heat_capacity_that_carries_half_the_heat": 0.03}, "frequency_below_which_heat_is_carried_cm-1": {"50%": 69, "90%": 113}, "percent_of_heat_by_frequency_cm-1": {"0 to 40": 20, "40 to 60": 15, "60 to 80": 27, "80 to 100": 19, "100 to 120": 12, "120 to 140": 4, "over 140": 3}, "percent_of_heat_by_branch": {"1": 9, "2": 7, "3": 7, "4": 7, "5": 7, "6": 7, "7 to 36": 55}, "modes_that_carry_the_most_heat": [{"branch": 8, "at": "q = (1/15, 0, 1/3)", "equivalent_wavevectors": 12, "frequency_cm-1": 36, "speed_km_per_s": 4.2, "lifetime_ps": 58, "percent_of_heat": 3.3}, {"branch": 8, "at": "q = (1/15, 0, 0)", "equivalent_wavevectors": 6, "frequency_cm-1": 36, "speed_km_per_s": 4.4, "lifetime_ps": 64, "percent_of_heat": 2.4}, {"branch": 12, "at": "q = (1/15, 0, 1/3)", "equivalent_wavevectors": 12, "frequency_cm-1": 45, "speed_km_per_s": 4.3, "lifetime_ps": 41, "percent_of_heat": 1.8}, {"branch": 9, "at": "q = (1/15, 1/15, 1/3)", "equivalent_wavevectors": 12, "frequency_cm-1": 60, "speed_km_per_s": 4.0, "lifetime_ps": 36, "percent_of_heat": 1.5}, {"branch": 9, "at": "q = (2/15, 0, 1/3)", "equivalent_wavevectors": 12, "frequency_cm-1": 69, "speed_km_per_s": 4.0, "lifetime_ps": 39, "percent_of_heat": 1.5}, {"branch": 10, "at": "q = (1/15, 0, 1/3)", "equivalent_wavevectors": 12, "frequency_cm-1": 38, "speed_km_per_s": 4.1, "lifetime_ps": 39, "percent_of_heat": 1.5}, {"branch": 9, "at": "q = (2/15, 1/15, 1/3)", "equivalent_wavevectors": 24, "frequency_cm-1": 87, "speed_km_per_s": 3.3, "lifetime_ps": 26, "percent_of_heat": 1.3}, {"branch": 10, "at": "q = (2/15, 0, 1/3)", "equivalent_wavevectors": 12, "frequency_cm-1": 70, "speed_km_per_s": 3.9, "lifetime_ps": 40, "percent_of_heat": 1.3}], "heat_capacity_weighted_anharmonic_linewidth_percent_of_frequency": 0.51, "cubic_forces_at_classical_thermal_displacements_percent_of_harmonic": 18, "four_phonon_percent_of_heat_carrying_phonons_scattering": 4, "tunnelling_percent_of_conductivity": 0}, "structure": {"cell": {"a": 3.301, "c": 26.27}, "sites": [["W", "1a", 0, 0, 0], ["W", "2h", "1/3", "2/3", 0.2502], ["Mo", "1b", 0, 0, 0.5], ["Se", "2g", 0, 0, 0.1868], ["Se", "2g", 0, 0, 0.3136], ["Se", "2h", "1/3", "2/3", 0.0634], ["Se", "2h", "1/3", "2/3", 0.4369]], "relaxed_in": "r²SCAN+rVV10", "starting_structure": "a calculated one from the Alexandria database"}, "ground_state": {"method": "r²SCAN+rVV10", "program": "dft", "energy_above_hull_meV_per_atom": 1, "magnetic_order": "none"}, "notes_on_the_results": {"notes": ["The conductivity would be 6% higher without four-phonon scattering, and 17% lower in the relaxation-time approximation.", "Our own correction for the longest sound waves, which phono3py's mesh samples poorly, gives 5% of the conductivity.", "In its harmonic spectrum, by frozen waves, a mode at Γ or on the zone's boundary is too soft, beside the calculation's noise, to be sure of its frequency or that it's real.", "The remaining notes are on the crystal's structure and ground state.", "The crystal's relaxation began in space group P3m1 with 12 atoms in the primitive cell, and ended within 0.03 Å of the higher symmetry of space group P-6m2.", "At its size, the gap in r²SCAN+rVV10 is typically 20 to 40% too narrow, by our tests, and can be under half the real one."]}, "run_times": {"this_property": ["Drawing of randomly displaced supercells: 1 s on 4 vCPUs (Intel Xeon).", "r²SCAN+rVV10 single point, 94 runs: from 10 s (36 atoms, 9 k-points) to 58 s (60 atoms, 6 k-points) on 16 vCPUs (AMD EPYC), summing to 33 min.", "r²SCAN DFPT permittivity and Born charges with their ground state (12 atoms, 200 k-points, 200-point k-mesh for the density and further k-points of its own for the field's response): 64 s on 16 vCPUs (AMD EPYC).", "phono3py and FourPhonon, phonon Boltzmann transport with three-phonon scattering and randomly sampled four-phonon processes, after a fit of force constants to given forces (12 atoms, 675 three-phonon q-points): 3.4 min on 16 vCPUs (Intel Xeon).", "Together these used 9.9 vCPU-hours."]}}